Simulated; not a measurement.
{"formula": "PuGeF6", "space_group": "R-3m", "property": "altermagnetism and spin splitting", "method": {"name": "r²SCAN+U (U = 1 eV on Pu)", "program": "dft", "known_error": "Its classing of a given order agreed with a second analysis for all 137 antiferromagnets in our tests, so it is as sure as the calculated order and structure."}, "notes": ["The values leave out spin–orbit coupling.", "The remaining notes are on the crystal's structure and ground state.", "The moments on plutonium are the spins alone, without the orbital moment, which opposes the spin and is usually as large or larger. The real moments on plutonium, and their order, may be quite different, or they may vanish.", "An order of f orbitals can distort a crystal far more here than it really does.", "r²SCAN+U can choose the wrong magnetic order, or give one to a crystal that really has none."], "values": {"is_altermagnet": false, "largest_spin_moment_within_a_sphere_μB": 3.56}, "structure": {"cell": {"a": 6.092, "c": 15.638}, "sites": [["Pu", "3a", 0, 0, 0], ["Ge", "3b", 0, 0, 0.5], ["F", "18h", 0.1639, 0.8361, 0.084]], "relaxed_in": "r²SCAN+U (U = 1 eV on Pu)", "starting_structure": "a calculated one from the Alexandria database"}, "ground_state": {"method": "r²SCAN+U", "program": "dft", "energy_above_hull_meV_per_atom": 256, "magnetic_order": "antiferromagnetic"}, "notes_on_the_results": {"notes": ["In the calculated order, spins are parallel out to 6.09 Å, and opposed in all of the Pu–Pu pairs at 6.29 Å and in all at 8.76 Å. The real crystal's pattern can be another.", "It isn't an altermagnet, since a translation takes one spin's atoms to the other's, which makes the two spins' bands the same at every k-point. None of the orders that were searched is one.", "The remaining notes are on the crystal's structure and ground state.", "The crystal's relaxation began in space group Fm-3m with 8 atoms in the primitive cell, and didn't keep that symmetry."]}}